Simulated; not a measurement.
{"formula": "Ca2RhSn6", "space_group": "Amm2", "property": "Bader charges", "method": {"name": "r²SCAN, with Bader's analysis of the density", "program": "our DFT code", "known_error": "In our tests on over 100 crystals, our DFT code's and VASP's mean charges of an element differed by 0.01 e in the median, and by about 0.3 e at most, in perchlorates, where our DFT code's match a calculation with all the electrons."}, "notes": ["Sites are numbered by element in the order of the structure's list, and are given only where an element's atoms differ by 0.05 e or more.", "A Bader charge is not an oxidation state: in a salt it's usually smaller, and in an alloy it also counts how the atoms share the space.", "Our own script averages the atoms' charges, and gives any maximum of the density on a bond between two like atoms of a non-metal or metalloid to those atoms.", "Electrons between the atoms, as in an electride, count as an atom's unless the density has a maximum there.", "The values leave out spin–orbit coupling.", "The remaining notes are on the crystal's structure and ground state.", "r²SCAN puts grey tin, the reference for Sn, about 0.1 eV per atom too far below white tin, the metal (against the real difference in Mehl et al., arXiv:2010.07168). So a metal's formation energy can be about 0.1 eV too high for each Sn atom, as our fit to measured intermetallics also finds, with a wide scatter. That changes its energy above the hull only where elemental Sn is a competing phase."], "structure": {"cell": {"a": 4.488, "b": 4.403, "c": 24.456}, "sites": [["Ca", "2a", 0, 0, 0], ["Ca", "2a", 0, 0, 0.3355], ["Rh", "2b", 0.5, 0, 0.5543], ["Sn", "2a", 0, 0, 0.6112], ["Sn", "2a", 0, 0, 0.7293], ["Sn", "2b", 0.5, 0, 0.1127], ["Sn", "2b", 0.5, 0, 0.2313], ["Sn", "2b", 0.5, 0, 0.449], ["Sn", "2b", 0.5, 0, 0.8752]], "relaxed_in": "r²SCAN", "starting_structure": "a calculated one from the Alexandria database"}, "values": {"mean_charges_e": {"Ca": 1.4, "Rh": -1.12, "Sn": -0.28}, "charges_of_unlike_sites_e": {"Ca1": 1.43, "Ca2": 1.37, "Sn1": 0.12, "Sn2": -0.22, "Sn3": 0.17, "Sn4": -0.25, "Sn5": -0.65, "Sn6": -0.83}, "mean_basin_volumes_Å3": {"Ca": 15.3, "Rh": 24.6, "Sn": 31.1}}, "ground_state": {"method": "r²SCAN", "program": "our DFT code", "energy_above_hull_meV_per_atom": 84, "magnetic_order": "none"}, "run_times": {"this_property": ["Our DFT code, r²SCAN single point with Bader charges (9 atoms, 432 k-points): 95 s on 4 vCPUs (Intel Xeon)."]}}